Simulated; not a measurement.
{"step": "CH2CH* → CH2* + CH*", "face": "NiAl(110)", "about": "Part of a network of reactions for the thermal atomic layer deposition of NiAl on itself. The slab was cut from the crystal at rev-vdW-DF2's lattice (a = 2.881 Å), and is 6.2 Å thick, with its lowest 50% of atoms held and Al and Ni outermost. In rev-vdW-DF2 it had the lowest surface energy of 8 endings of 5 low-index faces that aren't polar, each in its smallest cell, at chemical potentials midway between those of the film's equilibria with its two neighbouring solids. In rev-vdW-DF2's tests of this slab with Cl, CO and an adatom, a finer k-mesh than the energies' moved an energy of adsorption by up to 0.02 eV (1.2%), a wider cell (where the site was the same) by 0.01 eV (1.1%), and more held layers by 0.04 eV (2.9%), where the percentages are of those energies' mean size.", "method": "Plane-wave PAW DFT in our DFT code. rev-vdW-DF2 made the structures and vibrations, from starts that learned potentials proposed, and r²SCAN+rVV10, optB88-vdW and RPBE are single points on those structures. optB88-vdW is close kin to rev-vdW-DF2, so their agreement shows little, and RPBE has no dispersion, so it binds large fragments too weakly. A star marks what is adsorbed. Each fragment is alone in its cell on a clean face, where a film that grows is crowded and rough. Energies are electronic, with no zero-point energy unless they say so. The slab is Al32Ni32, with its lowest 32 atoms held, in a cell of 0.94 nm² by 22.5 Å, with a dipole correction. Its k-mesh is 2×2 shifted for structures and 3×3 for energies, which are extrapolated from a Gaussian smearing of 0.2 eV. Each energy had a search for lower electronic states. rev-vdW-DF2's also tested for a magnet, and the other methods have spin only where it found one. Wavenumbers are with the slab held still, so by the reduced mass the stretch of a bond to one of its atoms is too low, by up to about half where that atom is much the lighter. Reactants and products are each at their lowest found, and apart, from runs that aren't among those timed here. Atoms count as bonded within 1.22 times the sum of their covalent radii plus 0.1 Å, and hollows of different stacking aren't told apart.", "search": "The learned potential PET-MAD began 18 scans and 40 guesses with the bonds half made, and refined the lowest, which it also tried at 24 other places. Another learned potential climbed from 32 copies of the lowest tops. DFT tried 2 of the lowest paths, and a lower one may exist. Moves between sites and conformers are taken to be faster than the step. One calculator jumped between all these structures, which is the likely cause of any warning on its trajectory's energy.", "known_errors": ["Against 15 barriers of small molecules on Ru, Rh, Ir and NiAl, derived from measurements (three are those of functionals that match molecular beams, one of them RPBE), the mean absolute error was 0.41 eV (46% of the mean size) in rev-vdW-DF2, 0.50 (55%) in r²SCAN+rVV10, 0.35 (39%) in optB88-vdW and 0.16 (18%) in RPBE. On average rev-vdW-DF2 put the 7 from the gas 0.56 eV (77%) too low, the 5 splittings on the surface 0.29 eV (31%) too low and the 3 recombinations 0.28 eV (22%) too high. In rev-vdW-DF2, 29 differences between them of over 0.2 eV (0.87 on average) were 58% off, and 86% had the right sign. So rev-vdW-DF2 missed our pass mark (0.2 eV and 25%, with differences under 50% off and 85% right in sign). RPBE met it. Trends between faces are barely tested. No measured case had a halogen, a precursor or a large ligand, or was on Mo or a silicide.", "A random 162 steps were searched again on PET-MAD alone, about three times as hard and from another seed. In rev-vdW-DF2 its top was over 0.1 eV lower (about 14% of a typical barrier) in 24, and that much higher in 11. Only 10 of the lower ones were converged saddles that lead to the products, and those were at most 0.5 eV lower.", "As a test of the program alone, VASP made r²SCAN+rVV10 single points on the same structures for 1099 steps of smaller fragments without spin. Its barriers differed from our DFT code's by a mean 0.004 eV (0.6% of their mean size), and by at most 0.03."], "outcome": "The top is a saddle that was converged on DFT's forces, with a negative curvature along its mode. DFT relaxations from its two sides gave the structures before and after it. Those could stop at 0.05 eV/Å, so either may be a shelf and no true minimum.", "top_above_the_reactants_eV": {"rev-vdW-DF2": 1.15, "r²SCAN+rVV10": 1.18, "optB88-vdW": 1.18, "RPBE": 1.16, "range": "0.03 eV, 3% of their mean size (0.03 eV without RPBE)"}, "reaction_energy_eV": {"rev-vdW-DF2": 0.54, "r²SCAN+rVV10": 0.48, "optB88-vdW": 0.54, "RPBE": 0.6, "range": "0.12 eV, 22% of their mean size (0.06 eV without RPBE)", "signs": "agree"}, "rates": {"about": "By transition-state theory, at kT/h over the highest in free energy of the top and the two sides, with no tunnelling, diffusion or count of equivalent paths. Where two fragments meet, a constant is per site, and is to be multiplied by both coverages. The adsorbate's atoms vibrate harmonically on a rigid slab, with imaginary modes and those under 50 cm⁻¹ raised to that, which understates the entropy of what is loosely bound.", "°C": [200, 300, 400], "forward": {"rev-vdW-DF2_zero_point_change_to_the_top_eV": -0.09, "rev-vdW-DF2_prefactor_over_the_top_at_300_°C_per_s": "7.2e+12", "log10_rate_constant_per_s": {"rev-vdW-DF2": [1.4, 3.5, 4.9], "r²SCAN+rVV10": [1.1, 3.2, 4.7], "optB88-vdW": [1.1, 3.2, 4.7], "RPBE": [1.4, 3.4, 4.9], "range": [0.3, 0.3, 0.2], "range_without_RPBE": [0.3, 0.3, 0.2]}}, "backward": {"rev-vdW-DF2_zero_point_change_to_the_top_eV": 0.04, "rev-vdW-DF2_prefactor_over_the_top_at_300_°C_per_s": "7.8e+12", "log10_rate_constant_per_s": {"rev-vdW-DF2": [5.9, 7.1, 8.0], "r²SCAN+rVV10": [4.9, 6.3, 7.3], "optB88-vdW": [5.6, 6.9, 7.8], "RPBE": [6.5, 7.6, 8.4], "range": [1.6, 1.3, 1.1], "range_without_RPBE": [1.0, 0.8, 0.7]}}}, "in_rev-vdW-DF2": {"apart": {"CH2CH*": "C to 1 Al and 2 Ni; C to 1 Ni", "CH2*": "C to 1 Al and 2 Ni", "CH*": "C to 2 Al and 2 Ni"}, "along_the_path": {"before": {"eV_against_the_top_on_the_structures_mesh": -1.19, "parting_C1–C3_Å": 1.41, "bonded": "C to 1 Al and 2 Ni; C to 1 Ni"}, "top": {"eV_against_the_top_on_the_structures_mesh": 0.0, "parting_C1–C3_Å": 2.04, "bonded": "C to 2 Al and 2 Ni; C to 1 Al and 1 Ni"}, "after": {"eV_against_the_top_on_the_structures_mesh": -0.71, "parting_C1–C3_Å": 3.1, "bonded": "C to 2 Al and 2 Ni; C to 1 Al and 2 Ni"}}, "at_the_top": {"bonds_to_the_slab_Å": {"C1–Ni(s)": [1.94, 2.0], "C1–Al(s)": [2.21, 2.22], "C3–Ni(s)": [1.96], "C3–Al(s)": [2.14]}, "own_bonds_Å": {"C1–H2": 1.1, "C3–H4": 1.1, "C3–H5": 1.1}, "bader_charge_e": -1.74, "bader_charges_e": {"C1": -1.15, "H2": 0.06, "C3": -0.71, "H4": 0.05, "H5": 0.02}, "work_function_eV": {"clean": 4.89, "with_it": 4.5}, "d_band_centre_of_the_bonded_atoms_when_clean_eV": -1.53, "largest_move_of_a_slab_atom_Å": 0.26, "wavenumbers_cm-1": "391i 154 238 390 479 495 569 702 773 839 936 1345 2894 2988 3007", "structure_Å": "C1 0.00 0.00 1.01; H2 -0.03 0.29 2.07; C3 -0.18 -1.96 1.55; H4 -0.90 -1.95 2.37; H5 0.84 -2.03 1.97; Al(s) -1.59 1.20 0.05; Al(s) 1.69 -1.01 -0.01; Ni(s) 0.99 1.37 -0.06; Ni(s) -1.02 -1.24 -0.07; Al(s) 0.00 -3.51 0.09"}}, "run_times": ["a search for a fragment's poses with the learned potential PET-MAD (69 atoms): 127 s on 16 vCPUs (AMD EPYC).", "a search for a step's saddles with the learned potential PET-MAD (69 atoms): 724 s on 16 vCPUs (AMD EPYC).", "rev-vdW-DF2 search for a saddle and its ends in our DFT code, with the learned potential PET-MAD choosing the steps (69 atoms): 327 s on 16 vCPUs (AMD EPYC).", "rev-vdW-DF2 relaxation of a slab in our DFT code (64 atoms): 23 s on 16 vCPUs (AMD EPYC).", "rev-vdW-DF2 single point on a slab in our DFT code, with a search for lower electronic states, 3 runs (64 to 69 atoms): 11 to 210 s each on 16 vCPUs (AMD EPYC).", "r²SCAN+rVV10 single point on a slab in our DFT code, with a search for lower electronic states, 2 runs (64 to 69 atoms): 71 to 102 s each on 16 vCPUs (AMD EPYC).", "optB88-vdW single point on a slab in our DFT code, with a search for lower electronic states, 2 runs (64 to 69 atoms): 18 to 38 s each on 16 vCPUs (AMD EPYC).", "RPBE single point on a slab in our DFT code, with a search for lower electronic states, 2 runs (64 to 69 atoms): 17 to 30 s each on 16 vCPUs (AMD EPYC).", "searches for saddles and their ends with a learned potential, and not DFT (69 atoms): 5 s on one shared H100.", "rev-vdW-DF2 force constants of an adsorbate by finite differences in our DFT code (69 atoms): 385 s on 16 vCPUs (AMD EPYC)."]}